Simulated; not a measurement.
{"formula": "NaTl3Np2S6", "space_group": "C2/m", "property": "electric field gradients and quadrupole couplings", "method": {"name": "r²SCAN+rVV10", "program": "dft", "known_error": "In our tests on 74 crystals, none a known magnet or with a U, 83 quadrupole couplings lay typically 10% from the measured ones, but small ones can be far off, and in four salts with nearly degenerate d orbitals Fe's Mössbauer splittings were mostly 1.6 to 3 times too large."}, "notes": ["The gradients are for atoms at rest. Vzz is the tensor's principal value of largest size. A coupling is the size of eQVzz/h, for the isotope's tabulated quadrupole moment Q (Stone, IAEA, INDC(NDS)-0833, 2021). A site's number counts its element's sites in the structure's order.", "Spin–orbit coupling is left out, which can move the gradients at and beside Tl and Np. In our tests it moved some heavy elements' by next to nothing, and Bi's in Bi₂Se₃ by over half.", "We haven't compared a gradient at Tl1 and Tl2 with measurement, so the known error doesn't cover it.", "The gradients are those of the magnetic state, whose order, uneven filling of the orbitals or slight distortion can give a site a gradient or an asymmetry that the structure's symmetry forbids. Where it makes a site's atoms differ, the largest is given. An NQR line leaves out the hyperfine field of that order, which would split it.", "The remaining notes are on the crystal's structure and ground state.", "A partly filled 5f shell has several states in r²SCAN, and a calculation can end in one that is up to 0.1 eV per atom above the lowest, with another gap and another ranking of the magnetic orders.", "The ground state's moments on neptunium are the spins alone, without the orbital moments that spin–orbit coupling brings. The real moments on neptunium, and their order, may be quite different, or they may vanish.", "r²SCAN puts the filled 5f levels of neptunium too high and the empty ones too low, so the real gap may be much wider than r²SCAN's.", "With spin–orbit coupling a gap in r²SCAN+rVV10 is usually too narrow, so it needn't be nearer the real one than the gap without.", "r²SCAN+rVV10 can choose the wrong magnetic order, or give one to a crystal that really has none."], "values": {"sites": {"Na": {"Vzz_1e21_V_per_m2": 0.69, "asymmetry": 0.1, "Vzz_axis": "along a", "isotope": "23Na", "quadrupole_coupling_size_MHz": 1.73, "highest_NQR_line_MHz": 0.868}, "Tl1": {"Vzz_1e21_V_per_m2": 14.4, "asymmetry": 0.56}, "Tl2": {"Vzz_1e21_V_per_m2": -7.57, "asymmetry": 0.69}, "Np": {"Vzz_1e21_V_per_m2": null}, "S1": {"Vzz_1e21_V_per_m2": 1.2, "asymmetry": 0.57, "isotope": "33S", "quadrupole_coupling_size_MHz": 2.01, "highest_NQR_line_MHz": 1.06}, "S2": {"Vzz_1e21_V_per_m2": 1.02, "asymmetry": 0.19, "isotope": "33S", "quadrupole_coupling_size_MHz": 1.71, "highest_NQR_line_MHz": 0.861}, "S3": {"Vzz_1e21_V_per_m2": 1.74, "asymmetry": 0.51, "isotope": "33S", "quadrupole_coupling_size_MHz": 2.93, "highest_NQR_line_MHz": 1.53}}}, "structure": {"cell": {"a": 18.795, "b": 4.055, "c": 8.713, "beta": 109.53}, "sites": [["Na", "2a", 0, 0, 0], ["Tl", "2c", 0, 0, 0.5], ["Tl", "4i", 0.3466, 0, 0.1727], ["Np", "4i", 0.3344, 0, 0.6798], ["S", "4i", 0.169, 0, 0.1145], ["S", "4i", 0.179, 0, 0.5454], ["S", "4i", 0.4772, 0, 0.7569]], "relaxed_in": "r²SCAN+rVV10", "starting_structure": "a calculated one from the Alexandria database"}, "ground_state": {"method": "r²SCAN+rVV10", "program": "dft", "energy_above_hull_meV_per_atom": 41, "magnetic_order": "antiferromagnetic"}, "notes_on_the_results": {"notes": ["In 10²¹ V/m², Vzz comes out as +10.6 (asymmetry 0.30) at Np. That isn't given as a value, since the f shell may be partly filled, and this calculation can't be relied on for which of its orbitals are filled."]}, "run_times": {"this_property": ["r²SCAN+rVV10 single point with electric field gradients (24 atoms, 80 k-points, spin-polarised): 9.5 min on 16 vCPUs (Intel Xeon)."]}}